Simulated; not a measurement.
{"formula": "Cs2Al2Si3O10", "space_group": "Fdd2", "property": "Seebeck coefficient against doping and temperature", "of": {"carriers": "holes"}, "method": {"name": "Boltzmann equation at a constant relaxation time, on r²SCAN's bands with spin–orbit coupling", "program": "The DFT code and BoltzTraP2 26.3.1", "known_error": "In our only tests with gaps over 1 eV in r²SCAN, on three oxides and TiCoSb, whose gaps reach 2.2 eV, it fell short of all 14 measured coefficients, typically by a third. Our checks add no k-points between the lines that a note describes, so a value can occasionally be off by several times what they show, above all where many bands cross near an edge, as in a supercell."}, "notes": ["Each mass is that of one parabolic band with as many holes and the same conductivity or Seebeck coefficient.", "The values without an axis are for grains of all orientations side by side.", "While one sign of carrier conducts, the coefficient depends on how the relaxation time changes with energy, and not on its length. The second set of values has scattering in proportion to the density of states, which in doped crystals missed measurements by more, nearly always falling short, and sometimes had the wrong sign.", "Doping only moves the Fermi level in the static crystal's bands, which is crude at 10²¹ per cm³. Phonon drag and polarons are left out, and whether the crystal can be so doped or so heated isn't calculated.", "The remaining notes are on the crystal's structure and ground state.", "The gap in r²SCAN is typically 20 to 30% too narrow, by our tests."], "caution": "Some of these results are doubtful; see the notes after them.", "values": {"net_doping_per_cm3": [1e+18, 1e+19, 1e+20, 1e+21], "seebeck_coefficient_microvolt_per_K": {"300 K": [684, 486, 290, 108], "600 K": [752, 554, 356, 159], "900 K": [794, 596, 398, 201]}, "seebeck_coefficient_with_scattering_by_density_of_states_microvolt_per_K": {"300 K": [621, 423, 229, 59], "600 K": [706, 508, 310, 116], "900 K": [757, 558, 360, 164]}, "seebeck_coefficient_by_axis_microvolt_per_K": {"a": {"300 K": [650, 452, 256, 72], "600 K": [744, 545, 348, 163], "900 K": [816, 618, 421, 233]}, "b": {"300 K": [651, 452, 256, 73], "600 K": [748, 550, 353, 169], "900 K": [819, 620, 423, 234]}, "c": {"300 K": [694, 495, 300, 115], "600 K": [754, 556, 357, 158], "900 K": [789, 590, 392, 193]}}, "conductivity_over_relaxation_time_1e18_per_ohm_m_s": {"300 K": [0.0064, 0.063, 0.62, 4.9], "600 K": [0.0036, 0.036, 0.35, 3.0], "900 K": [0.0022, 0.022, 0.22, 1.9]}, "conductivity_over_relaxation_time_by_axis_1e18_per_ohm_m_s": {"a": {"300 K": [0.0021, 0.021, 0.2, 1.2], "600 K": [0.00096, 0.0096, 0.093, 0.73], "900 K": [0.00062, 0.0061, 0.061, 0.54]}, "b": {"300 K": [0.0023, 0.023, 0.21, 1.3], "600 K": [0.0011, 0.011, 0.1, 0.82], "900 K": [0.00069, 0.0069, 0.068, 0.61]}, "c": {"300 K": [0.015, 0.15, 1.4, 12], "600 K": [0.0088, 0.087, 0.86, 7.3], "900 K": [0.0054, 0.054, 0.53, 4.6]}}, "fermi_level_below_the_valence_band_top_eV": {"300 K": [-0.14, -0.09, -0.02, 0.06], "600 K": [-0.36, -0.24, -0.12, 0.01], "900 K": [-0.6, -0.42, -0.24, -0.05]}, "conductivity_mass_in_electron_masses": {"300 K": [4.4, 4.4, 4.6, 5.7], "600 K": [7.8, 7.9, 8.0, 9.5], "900 K": [13, 13, 13, 15]}, "seebeck_mass_in_electron_masses": {"300 K": [4.4, 4.4, 4.4, 3.9], "600 K": [3.7, 3.7, 3.7, 3.3], "900 K": [3.4, 3.4, 3.4, 3.2]}, "highest_power_factor_over_relaxation_time_1e10_W_per_m_K2_s": {"300 K": 7.2, "600 K": 7.9, "900 K": 7.8}, "doping_at_that_power_factor_per_cm3": {"300 K": 4e+20, "600 K": 7e+20, "900 K": 1e+21}, "seebeck_coefficient_at_that_power_factor_microvolt_per_K": {"300 K": 175, "600 K": 195, "900 K": 201}, "gap_of_these_bands_eV": 5.56}, "structure": {"cell": {"a": 17.916, "b": 19.001, "c": 6.565}, "sites": [["Cs", "16b", 0.0447, 0.1932, 0], ["Al", "16b", 0.0442, 0.0892, 0.494], ["Si", "8a", 0, 0, 0.8777], ["Si", "16b", 0.0965, 0.4608, 0.7532], ["O", "16b", 0.0455, 0.0564, 0.7432], ["O", "16b", 0.0471, 0.4132, 0.9041], ["O", "16b", 0.0595, 0.4579, 0.5229], ["O", "16b", 0.0702, 0.1781, 0.4876], ["O", "16b", 0.1027, 0.0414, 0.3305]], "relaxed_in": "r²SCAN", "starting_structure": "a calculated one from the Materials Project"}, "ground_state": {"method": "r²SCAN", "program": "dft", "energy_above_hull_meV_per_atom": 13, "magnetic_order": "none"}, "notes_on_the_results": {"notes": ["The bands have a gap of 5.56 eV, against a gap of 5.56 eV without spin–orbit coupling.", "Within 0.3 eV of their top, the valence bands have maxima at Γ (one valley), at the zone-boundary point k = (1, 1, 0) (one valley, 0.06 eV lower), at a point near k = (0, 0, 0.53) (2 valleys, 0.11 eV lower), at the zone-boundary point k = (0.5, 0.5, 0.5) (one valley, 0.15 eV lower) and further off at other points. Here k is in the reciprocal axes of the conventional cell. Valleys with a barrier of under 15 meV between them count as one. Where two bands cross, the interpolation can make the crossing look like a valley.", "The sums count the calculated bands' states within 1.2 eV of the band edges, with BoltzTraP2's limit on the Fermi function's argument (fd._FD_XMAX) set to 60. For the second set, our script finds the mean squared velocity at each energy in bins of 0.005 meV, on up to eight randomly shifted k-meshes.", "BoltzTraP2 interpolated the bands from 232 k-points that symmetry leaves distinct, and misses further points near the edges by about 1 meV. The crystal's lattice planes lie up to 9.5 Å apart, so each k-point near a band edge was put on a line of 12 across the zone, at right angles to those planes. As a check, the sums were repeated with lines of half as many, and with a Fourier series that is smoother from one line to the next, each time with other random shifts. That changes the given tables of Seebeck coefficients and conductivities by 4% or less, with a coefficient's size taken as at least 86 μV/K and at most 500.", "The highest power factor is sought among the dopings of 10¹⁷ to 10²¹ per cm³ that give the coefficient the carriers' own sign, and leave the Fermi level within 0.5 eV of the gap. At 900 K it is still rising at one of those limits."]}, "run_times": {"this_property": ["r²SCAN+SOC single point with band energies, 3 runs (34 atoms, 24 k-points): from 68 s (bands at 20 k-points) to 2.8 min (bands at 59 k-points) on 16 vCPUs (Intel Xeon), summing to 5.2 min.", "r²SCAN+SOC single point with band energies (34 atoms, 24 k-points, bands at 154 k-points): 9.8 min on 16 vCPUs (Intel Xeon).", "BoltzTraP2, band interpolation and Boltzmann transport, 3 runs (34 atoms, 40 bands): from 22 s to 24 s (both of those: 232 irreducible k-points) on 4 vCPUs (AMD EPYC), summing to 68 s.", "BoltzTraP2, band interpolation and search for valleys (34 atoms, 40 bands, 84 irreducible k-points): 2 s on 4 vCPUs (AMD EPYC).", "Together these used 4.1 vCPU-hours."]}}